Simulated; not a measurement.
{"material": "AlN with P on 8.33% of the anion sites, stress-free", "wanted": "its permittivity, stiffness and piezoelectric constants", "series": ["AlN with n P on anion sites, in a cell of 48 formula units, stress-free: the number n changes", "Wurtzites with 4 P on anion sites, in a cell of 48 formula units, stress-free: the host changes"], "method": "Plane-wave PAW DFT in our DFT code, at 0 K, in a neutral periodic cell of 48 formula units, Al48P4N44, with a smooth cutoff centred at 570 eV (510 in HSE06). Structures were searched with the learned potential PET-MAD, and relaxed on the forces of r²SCAN+rVV10. Vacancies and guest anions are on the lowest sites that a search of the stress-free phase found. The cell's a and c are relaxed, and it keeps its hexagonal shape. Values in r²SCAN, PBEsol, LDA and HSE06 are each relaxed again in that functional, on its own lattice. Gaps are between the last filled and the first empty level on four k-points that include Γ, after a search for lower electronic states. Optical permittivities and Born charges are by perturbation theory, on k-points that our DFT code refines. The ions' harmonic response, the stiffness and the Berry phases are by finite differences on the k-point (¼, ¼, ¼), and in HSE06 on those four points.", "definitions": "Permittivities are relative and at fixed strain, stiffnesses are at fixed field, and piezoelectric constants are the proper ones. All are those of one domain, with no part from moving walls, hopping defects or a change of phase. Axis 3 is c, from a cation to the anion that it bonds along c, and the tensors are averaged about it. d33f = e33/C33 and e31f = e31 − e33·C13/C33 are a clamped film's, kt² = e33²/(e33² + ε₀·ε33·C33), and the sound speed is the longitudinal one at open circuit. The effective polar frequency is that at which one vibration with all the Born charges' strength would give the ions' part of the permittivity. The shifts are means along axis 3, for a field or a strain along it, and linearity is tested only there. Coordinations are Hoppe's effective ones.", "known_errors": ["Mean errors of r²SCAN+rVV10 against measurements at room temperature, with marks that were set beforehand: undoped wurtzites' stiffness, 5% on 15 values (mark 10%); undoped wurtzites' piezoelectric constants, 17% on 6 values (mark 20%); undoped wurtzites' static permittivity, 8% on 5 values (mark 15%); AlScN's stiffness, 5% on 14 values (mark 10%) and 8% on 6 changes with doping (mark 50%); AlScN's piezoelectric constants e, 10% on 11 values (mark 20%) and 22% on 2 changes with doping (mark 50%); AlScN's piezoelectric constants d, 13% on 7 values (mark 30%); d33 in wurtzite alloys other than AlScN, 57% on 4 values (mark 30%), which misses; their gain in d33, 37% on 6 changes with doping (mark 50%); AlN alloys' coupling, 36% on 7 values (mark 30%) and 65% on 2 changes with doping (mark 50%), which misses; AlN alloys' sound speed, 6% on 5 values (mark 7%) and 20% on 3 changes with doping (mark 50%); AlN alloys' static permittivity, 19% on 8 values (mark 20%); wurtzites' optical permittivity, 12% on 11 values (mark 10%) and 37% on 5 changes with doping (mark 50%), which misses.", "For AlN and its alloys alone, the sizes were off by these amounts: static permittivity −35 to +15% (9 values); constants e −13 to +24% (14 values); constants d −22 to +28% (9 values); coupling −4 to +94% (7 values); stiffness −16 to +14% (19 values); optical permittivity −6 to −3% (3 values).", "Most alloys' measured values are films' or resonators', and laboratories differ by up to about half, so that error may not all be the method's. Strained films, GaN's piezoelectric constants and hosts other than AlN, GaN and ZnO weren't checked against measurements.", "Against denser k-meshes, in three alloys, the semilocal permittivities, stiffnesses and e33 moved by 0.2% at most, and the shears' e by under 2%.", "In 8 polar cells VASP, along our DFT code's patterns of shifts, differed on average by 12.6% in the ions' part of ε33, 1.2% in e33 and 0.3% in C33.", "In 12 nitride alloys, the standard deviation between two or three quasi-random arrangements was 0 to 8% in e33, 1 to 12% in d33f and 0 to 5% in ε33."], "phases": {"wurtzite": {"static_permittivity_33": {"r²SCAN+rVV10": 10.6, "r²SCAN": 10.62, "PBEsol": 11.45, "LDA": 11.19, "HSE06": 10.53}, "static_permittivity_11": {"r²SCAN+rVV10": 8.41, "r²SCAN": 8.42, "PBEsol": 9.02, "LDA": 8.82, "HSE06": 8.37}, "optical_permittivity_33": {"r²SCAN+rVV10": 4.91, "r²SCAN": 4.88, "PBEsol": 5.4, "LDA": 5.29, "HSE06": 4.81}, "optical_permittivity_11": {"r²SCAN+rVV10": 4.6, "r²SCAN": 4.58, "PBEsol": 5.03, "LDA": 4.93, "HSE06": 4.52}, "e33_C_per_m2": {"r²SCAN+rVV10": 1.54, "r²SCAN": 1.5, "PBEsol": 1.6, "LDA": 1.66, "HSE06": 1.54}, "e31_C_per_m2": {"r²SCAN+rVV10": -0.5, "r²SCAN": -0.49, "PBEsol": -0.53, "LDA": -0.56, "HSE06": -0.5}, "e15_C_per_m2": {"r²SCAN+rVV10": -0.28, "r²SCAN": -0.26, "PBEsol": -0.31, "LDA": -0.33, "HSE06": -0.29}, "d33_pm_per_V": {"r²SCAN+rVV10": 5.4, "r²SCAN": 5.2, "PBEsol": 6.2, "LDA": 6.1, "HSE06": 5.4}, "d31_pm_per_V": {"r²SCAN+rVV10": -2.1, "r²SCAN": -2.0, "PBEsol": -2.4, "LDA": -2.4, "HSE06": -2.1}, "d15_pm_per_V": {"r²SCAN+rVV10": -2.6, "r²SCAN": -2.4, "PBEsol": -3.2, "LDA": -3.2, "HSE06": -2.6}, "d33f_pm_per_V": {"r²SCAN+rVV10": 4.27, "r²SCAN": 4.18, "PBEsol": 4.8, "LDA": 4.76, "HSE06": 4.3}, "e31f_C_per_m2": {"r²SCAN+rVV10": -0.92, "r²SCAN": -0.88, "PBEsol": -1.0, "LDA": -1.04, "HSE06": -0.93}, "thickness_coupling_kt2_percent": {"r²SCAN+rVV10": 6.5, "r²SCAN": 6.2, "PBEsol": 7.0, "LDA": 7.4, "HSE06": 6.6}, "C33_GPa": {"r²SCAN+rVV10": 359, "r²SCAN": 358, "PBEsol": 333, "LDA": 349, "HSE06": 358}, "C11_GPa": {"r²SCAN+rVV10": 367, "r²SCAN": 365, "PBEsol": 339, "LDA": 356, "HSE06": 365}, "C12_GPa": {"r²SCAN+rVV10": 133, "r²SCAN": 130, "PBEsol": 129, "LDA": 136, "HSE06": 133}, "C13_GPa": {"r²SCAN+rVV10": 97, "r²SCAN": 95, "PBEsol": 96, "LDA": 101, "HSE06": 99}, "C44_GPa": {"r²SCAN+rVV10": 109, "r²SCAN": 109, "PBEsol": 98, "LDA": 102, "HSE06": 109}, "sound_speed_along_c_km_per_s": {"r²SCAN+rVV10": 10.96, "r²SCAN": 10.94, "PBEsol": 10.62, "LDA": 10.76, "HSE06": 10.94}, "gap_eV": {"r²SCAN+rVV10": 4.01, "r²SCAN": 4.03, "PBEsol": 3.28, "LDA": 3.5, "HSE06": 4.62}, "lattice_constants_A": {"r²SCAN+rVV10": [3.167, 5.066], "r²SCAN": [3.17, 5.073], "PBEsol": [3.174, 5.076], "LDA": [3.149, 5.037], "HSE06": [3.167, 5.064]}, "what_explains_them_in_r²SCAN+rVV10": {"c_over_a": 1.6, "mean_u": 0.3824, "least_and_most_buckling_of_a_column_A": [0.21, 0.67], "volume_per_cation_site_A3": 22.0, "density_g_per_cm3": 3.201, "by_element": {"Al": {"coordination": 3.8, "bond_A": 1.909, "bader_charge_e": 2.48, "born_charge_11_33_e": [2.55, 2.75], "shift_against_N_pm_per_MV_per_cm": 0.24, "shift_against_N_pm_per_percent_of_strain": 0.94}, "N": {"coordination": 4.0, "bond_A": 1.903, "bader_charge_e": -2.49, "born_charge_11_33_e": [-2.64, -2.78]}, "P": {"coordination": 4.2, "bond_A": 2.261, "bader_charge_e": -2.37, "born_charge_11_33_e": [-1.67, -2.4], "shift_against_N_pm_per_MV_per_cm": 0.07, "shift_against_N_pm_per_percent_of_strain": -0.11}}, "largest_shear_stress_that_the_held_shape_leaves_GPa": 0.3, "vacancies'_and_guest_anions'_sites": [{"what": "P", "bonded_sites": ["Al", "Al", "Al", "Al"]}, {"what": "P", "bonded_sites": ["Al", "Al", "Al", "Al"]}, {"what": "P", "bonded_sites": ["Al", "Al", "Al", "Al"]}, {"what": "P", "bonded_sites": ["Al", "Al", "Al", "Al"]}], "effective_polar_frequency_11_33_per_cm": [644, 565], "ions'_part_of_the_permittivity_33": {"linear": 5.7, "between fields of ±1 MV/cm": 5.7}, "with_the_ions_clamped": {"e33_C_per_m2": -0.44, "C33_GPa": 444}, "ions'_part_of_e33_C_per_m2": {"linear": 1.98, "between strains of ±0.5%": 1.98}}}}, "changes": {"from": "AlN, stress-free", "the wurtzite phase's static permittivity along c": {"r²SCAN+rVV10": 1.45, "r²SCAN": 1.45, "PBEsol": 1.66, "LDA": 1.66, "HSE06": 1.38, "methods_agree_on_the_sign": "yes"}, "the wurtzite phase's e33, in C/m²": {"r²SCAN+rVV10": 0.03, "r²SCAN": 0.04, "PBEsol": 0.01, "LDA": 0.02, "HSE06": 0.01, "methods_agree_on_the_sign": "too close to tell"}, "the wurtzite phase's d33 with its plane clamped, in pm/V": {"r²SCAN+rVV10": 0.35, "r²SCAN": 0.37, "PBEsol": 0.32, "LDA": 0.33, "HSE06": 0.28, "methods_agree_on_the_sign": "yes"}, "the wurtzite phase's thickness coupling kt², in %": {"r²SCAN+rVV10": -0.3, "r²SCAN": -0.2, "PBEsol": -0.6, "LDA": -0.5, "HSE06": -0.5, "methods_agree_on_the_sign": "yes"}, "the wurtzite phase's C33, in GPa": {"r²SCAN+rVV10": -25, "r²SCAN": -26, "PBEsol": -21, "LDA": -22, "HSE06": -23, "methods_agree_on_the_sign": "yes"}}, "r²SCAN+rVV10_structure_of_the_wurtzite_phase": {"cell_A": [[9.5, 0.0, 0.0], [0.0, 10.969, 0.0], [0.0, 0.0, 10.133]], "fractional_positions": {"Al": "0.0021 0.0035 0.0032; 0.1439 0.2636 0.0054; 0.0017 0.1726 0.2536; 0.1690 0.4149 0.2536; 0.0021 0.0035 0.5032; 0.1439 0.2636 0.5054; 0.0017 0.1726 0.7536; 0.1690 0.4149 0.7536; 0.9977 0.5018 0.0036; 0.1650 0.7440 0.0036; 0.0227 0.6530 0.2554; 0.1645 0.9131 0.2533; 0.9977 0.5018 0.5036; 0.1650 0.7440 0.5036; 0.0227 0.6530 0.7554; 0.1645 0.9131 0.7533; 0.3333 0.9699 0.0055; 0.5227 0.2636 0.0054; 0.3333 0.1627 0.2063; 0.4977 0.4149 0.2536; 0.3333 0.9699 0.5055; 0.5227 0.2636 0.5054; 0.3333 0.1627 0.7063; 0.4977 0.4149 0.7536; 0.3333 0.4996 0.0030; 0.5017 0.7440 0.0036; 0.3333 0.6649 0.2535; 0.5021 0.9131 0.2533; 0.3333 0.4996 0.5030; 0.5017 0.7440 0.5036; 0.3333 0.6649 0.7535; 0.5021 0.9131 0.7533; 0.6646 0.0036 0.0032; 0.8333 0.2517 0.0034; 0.6650 0.1727 0.2536; 0.8333 0.4170 0.2530; 0.6646 0.0036 0.5032; 0.8333 0.2517 0.5034; 0.6650 0.1727 0.7536; 0.8333 0.4170 0.7530; 0.6690 0.5018 0.0036; 0.8333 0.7540 0.9563; 0.6439 0.6530 0.2554; 0.8333 0.9467 0.2555; 0.6690 0.5018 0.5036; 0.8333 0.7540 0.4563; 0.6439 0.6530 0.7554; 0.8333 0.9467 0.7555", "N": "0.0065 0.0094 0.1927; 0.1615 0.2547 0.1894; 0.9938 0.1699 0.4419; 0.1634 0.4235 0.4420; 0.0065 0.0094 0.6927; 0.1615 0.2547 0.6894; 0.9938 0.1699 0.9419; 0.1634 0.4235 0.9420; 0.0033 0.4931 0.1920; 0.1728 0.7468 0.1919; 0.0052 0.6620 0.4394; 0.1601 0.9073 0.4427; 0.0033 0.4931 0.6920; 0.1728 0.7468 0.6919; 0.0052 0.6620 0.9394; 0.1601 0.9073 0.9427; 0.3333 0.9868 0.1901; 0.5051 0.2547 0.1893; 0.5033 0.4235 0.4420; 0.3333 0.9868 0.6901; 0.5051 0.2547 0.6893; 0.5033 0.4235 0.9420; 0.3333 0.4988 0.1935; 0.4938 0.7468 0.1919; 0.3333 0.6649 0.4431; 0.5066 0.9072 0.4427; 0.3333 0.4988 0.6935; 0.4938 0.7468 0.6919; 0.3333 0.6649 0.9431; 0.5066 0.9072 0.9427; 0.6601 0.0094 0.1927; 0.8333 0.2517 0.1930; 0.6729 0.1699 0.4419; 0.8333 0.4179 0.4435; 0.6601 0.0094 0.6927; 0.8333 0.2517 0.6930; 0.6729 0.1699 0.9419; 0.8333 0.4179 0.9435; 0.6634 0.4931 0.1920; 0.6615 0.6619 0.4394; 0.8333 0.9298 0.4401; 0.6634 0.4931 0.6920; 0.6615 0.6619 0.9394; 0.8333 0.9298 0.9401", "P": "0.3333 0.1628 0.4358; 0.3333 0.1628 0.9358; 0.8333 0.7538 0.1858; 0.8333 0.7538 0.6858"}}, "run_times": ["one phase's search with PET-MAD, and its r²SCAN+rVV10 relaxations in our DFT code, 2 runs (96 atoms): 599 to 1,645 s each on 8 vCPUs (Intel Xeon).", "r²SCAN+rVV10 relaxations and responses to fields and strains, for 1 phase, in our DFT code (96 atoms): 868 s on 16 vCPUs (Intel Xeon).", "the phases relaxed again in r²SCAN, in our DFT code, with steps from PET-MAD (96 atoms): 44 s on 8 vCPUs (Intel Xeon).", "r²SCAN relaxations and responses to fields and strains, for 1 phase, in our DFT code (96 atoms): 348 s on 16 vCPUs (AMD EPYC).", "the phases relaxed again in PBEsol, in our DFT code, with steps from PET-MAD (96 atoms): 33 s on 8 vCPUs (Intel Xeon).", "PBEsol relaxations and responses to fields and strains, for 1 phase, in our DFT code (96 atoms): 527 s on 16 vCPUs (Intel Xeon).", "the phases relaxed again in LDA, in our DFT code, with steps from PET-MAD (96 atoms): 44 s on 8 vCPUs (Intel Xeon).", "LDA relaxations and responses to fields and strains, for 1 phase, in our DFT code (96 atoms): 361 s on 16 vCPUs (Intel Xeon).", "HSE06 relaxations and responses to fields and strains, for 1 phase, in our DFT code (96 atoms): 10,121 s on 16 vCPUs (Intel Xeon)."]}